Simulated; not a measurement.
{"formula": "YScMg3", "space_group": "P-1", "property": "relaxed structure and formation energy", "method": {"name": "r²SCAN", "program": "dft", "known_error": "On alloys and other crystals with few anions or none in our tests, it missed measured formation enthalpies by 0.05 eV per atom and volumes by 1.5% on average. Its competing phases and elements may have used any of our builds. Put on one zero, their energies agreed within 0.13 meV per atom in nine of ten, but about one magnetic run in fifty ended in another state."}, "notes": ["A learned potential took the relaxation's first steps, and DFT finished it. No distortion of lower symmetry was looked for, except any that an order of spins or orbitals brings, so the crystal may be unstable against one.", "The hull is built from a list of measured and predicted phases of these elements, in the same method. Most of those were relaxed by a learned potential and then loosely by DFT, which in a few left the potential's cell as it was.", "In our tests the cohesive energies of 22 transition metals missed by 0.4 eV per atom on average, and a compound carries its elements' errors in proportion.", "The states at the Fermi level are averaged over about 0.1 eV.", "A label such as Mg1 counts that element's sites, in the structure's order.", "The formation energy is relative to hcp Y (ferromagnetic in r²SCAN, unlike the real metal; the moments lower that metal by about 40 meV per Y atom), hcp Sc (ferromagnetic in r²SCAN, unlike the real metal; the moments lower that metal by about 40 meV per Sc atom) and hcp Mg.", "Our list of phases has no other structure of this formula, so none was compared."], "caution": "Some of these results are doubtful; see the notes after them.", "structure": {"cell": {"a": 6.031, "b": 6.4, "c": 7.039, "alpha": 73.99, "beta": 73.63, "gamma": 89.64}, "sites": [["Y", "2i", 0.2221, 0.3979, 0.331], ["Sc", "2i", 0.3634, 0.8334, 0.93], ["Mg", "2i", 0.0244, 0.975, 0.255], ["Mg", "2i", 0.2215, 0.3726, 0.8539], ["Mg", "2i", 0.3662, 0.8142, 0.4719]], "relaxed_in": "r²SCAN", "before_relaxation": {"source": "a calculated one from the Alexandria database", "space_group": "P-1", "cell": {"a": 5.99, "b": 6.429, "c": 7.059, "alpha": 74.14, "beta": 73.35, "gamma": 89.79}, "sites": [["Y", "2i", 0.2189, 0.4045, 0.3251], ["Sc", "2i", 0.3634, 0.836, 0.9268], ["Mg", "2i", 0.0246, 0.9713, 0.2609], ["Mg", "2i", 0.2223, 0.3704, 0.8559], ["Mg", "2i", 0.3718, 0.8088, 0.4747]]}}, "values": {"formation_energy_eV_per_atom": -0.001, "energy_above_hull_meV_per_atom": 80, "cohesive_energy_eV_per_atom": 2.66, "band_gap_eV": 0.0, "states_at_fermi_level_per_eV_per_atom": 0.79, "unenhanced_sommerfeld_coefficient_mJ_per_K2_per_mol_of_atoms": 1.87, "density_g_per_cm3": 2.75, "volume_Å3_per_atom": 24.98, "magnetic_order": "ferromagnetic", "kind_of_order_is_decided_in_this_method": false, "net_moment_μB_per_formula_unit": 0.49, "dimensions_of_bonding": 3, "is_polar": false, "nearest_neighbours_Å": {"Mg–Mg": 2.92, "Sc–Mg": 2.95, "Y–Mg": 3.19}, "neighbours": {"Y": "9 Mg at 3.19 to 3.64 Å, 2 Sc at 3.27 and 3.29 Å and 1 Y at 3.55 Å", "Sc": "8 Mg at 2.95 to 3.52 Å, 1 Sc at 3.22 Å and 2 Y at 3.27 and 3.29 Å", "Mg1": "5 Mg at 2.92 to 3.48 Å, 2 Sc at 2.95 and 3.08 Å and 2 Y at 3.19 and 3.20 Å", "Mg2": "5 Mg at 3.06 to 3.57 Å, 4 Sc at 3.30 to 3.52 Å and 4 Y (2 at 3.41, 1 at 3.45 and 1 at 3.64 Å)", "Mg3": "5 Mg at 2.92 to 3.34 Å, 2 Sc at 3.11 and 3.26 Å and 3 Y (2 at 3.29 and 1 at 3.55 Å)"}, "lowest_mixture_of_other_formulas": [{"formula": "YMg2", "space_group": "P6_3/mmc", "share_of_atoms": 0.45, "formation_energy_eV_per_atom": -0.108, "structure_is_from": "the Materials Project"}, {"formula": "Sc4Mg3", "space_group": "I4/mmm", "share_of_atoms": 0.35, "formation_energy_eV_per_atom": -0.036, "structure_is_from": "Alexandria"}, {"formula": "YMg3", "space_group": "Fm-3m", "share_of_atoms": 0.2, "formation_energy_eV_per_atom": -0.097, "structure_is_from": "the Materials Project"}], "energy_above_that_mixture_meV_per_atom": 80}, "notes_on_the_results": {"notes": ["The magnetic order is undecided, since the lowest states are too close to rank with confidence. DFT often gives a metal weak moments that the real one lacks, so this one's may not be real."]}, "run_times": {"relaxation_and_ground_state": ["The learned potential PET-MAD, first guess at the structure, which DFT may not use (10 atoms): 11 s on 4 vCPUs (AMD EPYC).", "r²SCAN single point (10 atoms, 36 k-points, spin-polarised): 18 s on 4 vCPUs (AMD EPYC).", "r²SCAN single point, 13 runs: from 7 s (10 atoms, 150 k-points, light settings) to 58 s (20 atoms, 75 k-points, spin-polarised, light settings) on 16 vCPUs, summing to 4.9 min.", "r²SCAN relaxation, 2 runs (10 atoms, 6 steps): 21 s (150 k-points) and 42 s (180 k-points, spin-polarised) on 16 vCPUs (AMD EPYC).", "r²SCAN single point with band energies (10 atoms, 384 k-points, bands at 466 k-points, spin-polarised): 57 s on 16 vCPUs (AMD EPYC).", "Together these used 1.9 vCPU-hours."]}}